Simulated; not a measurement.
{"formula": "V2WCo9", "space_group": "R3m", "property": "magnetocrystalline anisotropy and orbital moments", "method": {"name": "r²SCAN with spin–orbit coupling, in the projected form, by second variation, summed by tetrahedra, without the spins' canting", "program": "dft", "known_error": "On 20 ferromagnetic metals in our tests, given their measured structures and orders, it had the measured easy direction for 16 and the anisotropy constant within a factor of two for 10, but another order can reverse its sign. r²SCAN has no unique form for spins that can tilt. On 60 random magnets with small cells, in the DFT code but with smearing, older PAW data and coarser k-meshes, the spin–orbit part in its multicollinear form, which we trust less, differed from the projected form's by a median of 21%, and had the other sign for 6."}, "notes": ["With so heavy an element, second variation can be a third off a self-consistent result.", "The anisotropy is for 0 K, and includes the dipolar energy. We haven't tested the orbital moments against measurements.", "The remaining notes are on the crystal's structure and ground state.", "r²SCAN puts the magnetic metals Cr, Fe and Co too low in energy beside many of their compounds, so one that has been made can seem unstable, most of all where that element is among its competing phases.", "r²SCAN can give a metal moments that are too large, or that the real one lacks, and can choose the wrong order."], "structure": {"cell": {"a": 5.008, "c": 18.216}, "sites": [["V", "3a", 0, 0, 0], ["V", "3a", 0, 0, 0.2182], ["W", "3a", 0, 0, 0.4378], ["Co", "9b", 0.1632, 0.8368, 0.774], ["Co", "9b", 0.1681, 0.8319, 0.5524], ["Co", "9b", 0.1712, 0.8288, 0.3286]], "relaxed_in": "r²SCAN", "starting_structure": "a calculated one from the Materials Project"}, "values": {"anisotropy_constant_MJ_per_m3": -0.44, "anisotropy_energy_meV_per_magnetic_atom": -0.033, "easy_plane_at_right_angles_to": "c", "direction_is_clear_of_the_k_point_error": true, "field_that_turns_it_out_of_the_plane_T": 2.6, "spin_magnetisation_T": 0.42, "orbital_moments_μB": {"spins along c": {"V1": -0.012, "V2": -0.014, "W": 0.004, "Co1": 0.031, "Co2": 0.043, "Co3": 0.038}, "spins along a": {"V1": -0.012, "V2": -0.011, "W": 0.004, "Co1": 0.03, "Co2": 0.045, "Co3": 0.033}}}, "ground_state": {"method": "r²SCAN", "program": "dft", "energy_above_hull_meV_per_atom": 68, "magnetic_order": "ferrimagnetic"}, "notes_on_the_results": {"notes": ["In the calculated order, spins are opposed in all of the Co1–V1 pairs at 2.45 Å and in none of the Co1–Co1 pairs at 2.45 Å. An element's sites are numbered as they come in the structure. The real crystal's pattern can be another.", "Spin–orbit coupling is added to the collinear state by second variation. In r²SCAN the spin moments within atomic spheres are V1 −1.04, V2 −1.04, W −0.32, Co1 0.84, Co2 1.03, Co3 0.93 μB. The magnetic atoms are taken to be those of V1, V2, Co1, Co2 and Co3.", "The spins lie in the plane at right angles to c. Along c they cost 0.0331 meV per magnetic atom more, so K = −0.44 MJ/m³, to within about 0.05 from the k-points and how they are summed.", "In meV per magnetic atom, the energy along a less that along c is made of −0.042 from spin–orbit coupling in second variation with smearing, +0.007 from removing the smearing and +0.001 from the dipolar fields between the atoms (without a sample's shape). Half the change in each element's spin–orbit energy is V −0.002, W −0.028, Co −0.007. That splits what two elements cause together equally between them, and would add up to the first part if second order were exact.", "Orbital moments are means over a site's atoms, projected on orthogonalised (Löwdin) atomic orbitals, in second variation, and positive where parallel to the atom's spin.", "As a magnet it has no easy axis, and so no magnetic hardness.", "The dipolar part is summed over the spin density of the run without spin–orbit coupling. It leaves out each atom's field on itself, taking an atom to be all the points that lie nearest to it.", "In its projected form, r²SCAN sees the spin density only along the direction that is being tested, so a tilt of the spins away from that direction has no exchange field. Symmetry lets the spins cant when they lie along some of these directions. The projected form leaves out the energy of that canting, which can exceed the whole anisotropy, and reverse its sign.", "The finest k-mesh has 8,640 points. The directions' energies are summed on it by tetrahedra, which have no smearing but converge more slowly with the k-mesh. The density, the spin and orbital moments and the elements' shares have a Gaussian smearing of 0.1 eV. The PAW data and the cutoff, of 561 eV, are the defaults of the DFT code."]}, "run_times": {"this_property": ["r²SCAN single point (12 atoms, 320 k-points, spin-polarised): 19 s on 8 vCPUs (Intel Xeon).", "NumPy and SciPy, dipolar sum over the spin density: 3 s on 8 vCPUs (Intel Xeon).", "r²SCAN single point with force-theorem magnetic anisotropy, continued from the converged state, 2 runs (12 atoms, 320 k-points, spin-polarised): 3.9 min (2,560-point k-mesh for the non-self-consistent bands) and 13 min (8,640-point k-mesh for the non-self-consistent bands) on 8 vCPUs (Intel Xeon).", "Together these used 2.3 vCPU-hours."]}}